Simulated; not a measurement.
{"formula": "Co2GeO3", "space_group": "P-1", "property": "refractive index and optical absorption", "method": {"name": "r²SCAN+U by independent particles, moved to HSE06's gap, without excitons, local fields, phonons or spin–orbit coupling", "program": "dft", "known_error": "We have no test on magnets, and in our tests on 54 other crystals with direct gaps over 1.2 eV, it missed the refractive index measured below the gap by 3% on average."}, "notes": ["In a magnet one shift for all transitions is crude, and those within an ion's own shell, which colour many such crystals, are missing.", "The onsets share the error of HSE06's gap. In our tests on 44 magnetic insulators of 3d metals, HSE06 missed the measured gap, mostly an edge of absorption, by 0.7 eV on average, and was usually too wide.", "The remaining notes are on the crystal's structure and ground state.", "In our tests on oxides, the gap in r²SCAN with a U missed measured ones by 0.5 eV on average, and was about as often too wide as too narrow.", "r²SCAN+U can choose the wrong magnetic order, or give one to a crystal that really has none."], "caution": "The crystal's structure or ground state is in some doubt; see the notes after the results.", "structure": {"cell": {"a": 5.024, "b": 5.338, "c": 6.082, "alpha": 90.89, "beta": 92.87, "gamma": 113.14}, "sites": [["Co", "2i", 0.0222, 0.3579, 0.2044], ["Co", "2i", 0.2265, 0.9274, 0.3757], ["Ge", "2i", 0.3891, 0.3154, 0.7594], ["O", "2i", 0.0423, 0.2849, 0.8819], ["O", "2i", 0.1794, 0.2737, 0.4857], ["O", "2i", 0.3607, 0.9505, 0.718]], "relaxed_in": "r²SCAN+U (U = 2.3 eV on Co)", "starting_structure": "a calculated one from the Alexandria database"}, "values": {"refractive_index_at_long_wavelengths": 2.23, "electronic_permittivity": 4.95, "refractive_index_at_589_nm": 2.36, "refractive_index_at_589_nm_by_polarisation": {"at 38° from b": 2.2, "at 39° from c": 2.38, "nearly perpendicular to the bc plane": 2.49}, "birefringence_at_long_wavelengths": 0.212, "birefringence_at_589_nm": 0.291, "abbe_number": null, "onset_of_direct_absorption_at_1_per_μm_eV": 2.89, "onset_above_band_gap_eV": 0.25, "onset_of_direct_absorption_at_10_per_μm_eV": 3.23, "direct_absorption_at_589_nm_per_μm": 0, "efficiency_of_an_ideal_solar_cell_0.5_μm_thick_by_direct_absorption_percent": 6.2}, "ground_state": {"method": "r²SCAN+U", "program": "dft", "energy_above_hull_meV_per_atom": 261, "magnetic_order": "antiferromagnetic"}, "notes_on_the_results": {"notes": ["Every transition is moved up by 0.74 eV, which makes the least direct gap 2.69 eV, as in HSE06. The band gap in HSE06 is 2.63 eV, and without phonons nothing is absorbed between the two.", "The transition across r²SCAN+U's least direct gap is forbidden or nearly so: its Kane energy 2|p|²/m is under 0.01 eV. The first transition at that point whose mean Kane energy is 1 eV or more lies 1.97 eV higher.", "Some polarisation reaches 1 per μm at 2.82 eV, and at 3.14 eV all of them do, a spread of 0.32 eV. The first polarisation lies nearly perpendicular to the bc plane and the last at 39° from c, 84° apart.", "Up to 10 eV, the mean ε₂, smoothed, has a peak of 4.7 at 6.5 eV.", "The mean index rises by 0.1376 from 656 to 486 nm, for an Abbe number of 9.9, which doesn't count, since the crystal absorbs at or near those wavelengths.", "Sunlight (AM1.5G) offers 4.7 mA/cm² above the band gap of 2.63 eV, of which a film 500 nm thick on a mirror, with no reflection at its front, absorbs 2.9 by direct transitions. With only the radiative loss of a perfect absorber with that gap, a film's efficiency would be 6.2%.", "The remaining notes are on the crystal's structure and ground state.", "The crystal's relaxation began in space group C2/c with 12 atoms in the primitive cell, and didn't keep that symmetry.", "The lowest calculated mixture of competing phases rests on the fitted energy of Co, with which that metal's compounds are usually off by 0.1 eV for each of its atoms, and seldom by over 0.3. Alloys and other metal-rich compounds of Co are left out in r²SCAN+U, and one of them might lower the mixture."]}, "run_times": {"this_property": ["HSE06 single point with band energies (24 atoms, 24 k-points, bands at 6 k-points, spin-polarised): 2.2 min on 16 vCPUs (AMD EPYC).", "r²SCAN+U single point with independent-particle optics, 2 runs (24 atoms, 126 k-points, spin-polarised): 3.4 min (1 k-point for the optics, 74 empty bands) and 51 min (107 empty bands) on 16 vCPUs (AMD EPYC).", "Together these used 15 vCPU-hours."]}}